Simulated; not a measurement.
{"formula": "LaNiAs2", "space_group": "I-4m2", "property": "Bader charges", "method": {"name": "r²SCAN, with Bader's analysis of the density", "program": "our DFT code", "known_error": "In our tests on over 100 crystals, our DFT code's and VASP's mean charges of an element differed by 0.01 e in the median, and by about 0.3 e at most, in perchlorates, where our DFT code's match a calculation with all the electrons."}, "notes": ["A Bader charge is not an oxidation state: in a salt it's usually smaller, and in an alloy it also counts how the atoms share the space.", "Our own script averages the atoms' charges, and gives any maximum of the density on a bond between two like atoms of a non-metal or metalloid to those atoms.", "Electrons between the atoms, as in an electride, count as an atom's unless the density has a maximum there."], "caution": "The crystal's structure or ground state is in some doubt; see the notes after the results.", "structure": {"cell": {"a": 4.135, "c": 9.599}, "sites": [["La", "2a", 0, 0, 0], ["Ni", "2c", 0, 0.5, 0.25], ["As", "4e", 0, 0, 0.3648]], "relaxed_in": "r²SCAN", "starting_structure": "a calculated one from the Alexandria database"}, "values": {"mean_charges_e": {"La": 1.59, "Ni": -0.16, "As": -0.71}, "mean_basin_volumes_Å3": {"La": 21.1, "Ni": 13.8, "As": 23.6}}, "ground_state": {"method": "r²SCAN", "program": "our DFT code", "energy_above_hull_meV_per_atom": 42, "magnetic_order": "none"}, "notes_on_the_results": {"notes": ["The remaining notes are on the crystal's structure and ground state.", "Learned potentials relaxed some other structures of this formula and put them higher, and DFT didn't calculate them, so one may still be lower."]}, "run_times": {"this_property": ["Our DFT code, r²SCAN single point with Bader charges (4 atoms, 3,087 k-points): 35 s on 4 vCPUs (AMD EPYC)."]}}